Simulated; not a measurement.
{"formula": "CuAlS2", "space_group": "I-42d", "property": "relaxed structure and ground state", "method": {"name": "B3LYP", "program": "dft", "in_general": "The crystal is relaxed with density functional theory in a plane-wave PAW code, using B3LYP, a hybrid functional that was fitted to molecules, with a fifth of exact exchange, with spin. DFT starts from a learned potential's guess (PET-MAD or PET-OMat) where that lies near the starting structure, and from the starting structure too where the guess goes far. A few collinear magnetic orders are tried wherever a moment survives, and the relaxation keeps the starting symmetry unless such an order lowers it. All this is at 0 K, for perfectly ordered crystals, without zero-point energy, spin–orbit coupling, a Hubbard U or long-range dispersion forces. Here r²SCAN relaxes each crystal first and searches its magnetic orders. B3LYP then relaxes it again on a coarser k-mesh, and its energy is corrected to the usual mesh by the change that r²SCAN shows between the two. In HSE06, where we tested it, that leaves an error of about 2 meV per atom in an insulator, and up to 20 in a metal. Where both functionals give a crystal no moments and a gap of over 0.15 eV, and r²SCAN shows that the coarser mesh displaces its structure, that is corrected in the same way."}, "structure": {"cell": {"a": 5.418, "c": 10.59}, "sites": [["Cu", "4a", 0, 0, 0], ["Al", "4b", 0, 0, 0.5], ["S", "8d", 0.266, 0.25, 0.125]], "relaxed_in": "B3LYP", "starting_structure": "a measured one from the Crystallography Open Database", "before_relaxation": {"space_group": "I-42d", "cell": {"a": 5.334, "c": 10.444}, "sites": [["Cu", "4a", 0, 0, 0], ["Al", "4b", 0, 0, 0.5], ["S", "8d", 0.268, 0.25, 0.125]]}}, "values": {"volume_Å3_per_atom": 19.43, "density_g_per_cm3": 3.3, "formation_energy_eV_per_atom": -1.108, "band_gap_eV": 3.36, "least_direct_gap_eV": 3.36, "magnetic_order": "none"}, "measured": ["Measured at an unlisted temperature: a = 5.334 Å and c = 10.444 Å (Brandt et al., Solid State Communications, 1973; COD 9009930). The relaxed volume is 4.6% larger. In the measured cell, the relaxed fractional coordinates put every atom within 0.02 Å of its measured place."], "notes_on_the_results": {"notes": ["Relaxed CuAlS₂: space group I-42d, 8 atoms in the primitive cell, 19.43 Å³ per atom, 3.30 g/cm³", "Neighbours: Cu has 4 S at 2.38 Å [CuS₄ tetrahedron]. Al has 4 S at 2.28 Å [AlS₄ tetrahedron]. S has 2 Al at 2.28 Å and 2 Cu at 2.38 Å. The shortest Cu–Cu distance is 3.79 Å, Cu–Al 3.79 Å and Al–Al 3.79 Å.", "Formation energy: −1.108 eV per atom, from fcc Cu (space group Fm-3m), fcc Al (space group Fm-3m) and orthorhombic S₈ (space group Fddd).", "Magnetism: no moments.", "r²SCAN had relaxed the crystal to 18.36 Å³ per atom.", "Band gap (B3LYP): 3.36 eV, direct, at Γ. On this structure r²SCAN's gap is 2.05 eV, and direct."]}, "run_times": {"this_calculation": ["r²SCAN single point, 4 runs (8 atoms): from 3 s (32 k-points) to 14 s (75 k-points, spin-polarised) on 4 vCPUs, summing to 28 s.", "r²SCAN relaxation (8 atoms, 75 k-points, 4 steps): 14 s on 4 vCPUs (Intel Xeon).", "B3LYP relaxation (8 atoms, 32 k-points, 5 steps): 56 s on 16 vCPUs (AMD EPYC).", "r²SCAN single point with band energies, 2 runs (8 atoms, 75 k-points): 6 s (bands at 3 k-points) and 9 s (bands at 61 k-points) on 4 vCPUs.", "B3LYP single point with band energies (8 atoms, 75 k-points, bands at 1 k-point): 21 s on 16 vCPUs (AMD EPYC).", "Together these used 24 vCPU-minutes."]}}